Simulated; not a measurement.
{"formula": "K3CaF6", "space_group": "P2_1/c", "property": "plasma frequency and Fermi velocity", "method": {"name": "r²SCAN", "program": "The DFT code and BoltzTraP2 26.3.1", "known_error": "In our tests on 28 metals, its plasma frequencies missed the measured ones by 13% in the median and were mostly too high, most of all in the magnets Fe and FeSn, at 1.7 and 2.6 times the measured."}, "notes": ["BoltzTraP2 interpolated the bands from 3270 irreducible k-points. The sums over the Fermi surface are at 300 K, without spin–orbit coupling. The plasma frequency is Drude's, unscreened. All electrons are taken to have one mean free path λ, which isn't calculated. Correlations that make electrons heavier are left out.", "These are the figures of the magnetic order that is given, and can change much with that order.", "The remaining notes are on the crystal's structure and ground state.", "r²SCAN can give a metal moments that are too large, or that the real one lacks, and can choose the wrong order."], "caution": "Some of these results are doubtful; see the notes after them.", "structure": {"cell": {"a": 6.481, "b": 6.669, "c": 10.624, "beta": 126.46}, "sites": [["K", "2a", 0, 0, 0], ["K", "4e", 0.2686, 0.0556, 0.7503], ["Ca", "2d", 0.5, 0, 0.5], ["F", "4e", 0.1291, 0.0835, 0.2761], ["F", "4e", 0.3069, 0.698, 0.0733], ["F", "4e", 0.3939, 0.2329, 0.0821]], "relaxed_in": "r²SCAN", "starting_structure": "a calculated one from the Alexandria database"}, "values": {"plasma_frequency_eV": 0.38, "rms_fermi_velocity_1e5_m_per_s": 0.26, "resistivity_times_mean_free_path_1e-16_ohm_m2": 106, "lowest_plasma_frequency_eV": 0.14, "highest_plasma_frequency_eV": 0.61, "resistivity_times_mean_free_path_along_best_axis_1e-16_ohm_m2": 45.5, "resistivity_times_mean_free_path_along_worst_axis_1e-16_ohm_m2": 471, "spin_polarisation_of_current_percent": -100}, "ground_state": {"method": "r²SCAN", "program": "dft", "energy_above_hull_meV_per_atom": 93, "magnetic_order": "ferromagnetic", "kind_of_order_is_decided_in_this_method": false}, "notes_on_the_results": {"notes": ["The plasma frequency is 0.61 eV at 5° from the normal to the ab plane, 0.19 along b and 0.14 at 5° from a, with a root mean square of 0.38.", "The resistivity times λ is 45.5 × 10⁻¹⁶ Ω m² at 5° from the normal to the ab plane, 242 along b and 471 at 5° from a, with a harmonic mean of 106.", "The mean plasma frequency is 0.00 eV for the majority spin and 0.38 eV for the minority spin, which add in squares. In these sums the two spins have 0.00 and 1.47 states per eV and atom. With one relaxation time, the current's spin polarisation is 100%, in favour of the minority spin.", "A plasma frequency under 0.2 eV may be mostly the k-mesh's noise.", "The remaining notes are on the crystal's structure and ground state.", "The magnetic order is undecided, since the lowest states are too close to rank with confidence.", "The crystal's carriers and moments are those of holes in its anions' p bands. A functional without exact exchange spreads such holes too far, and so can a hybrid on the same symmetric structure. A real crystal would probably trap them, on single anions or in bonds between two, and not be a magnetic metal."]}, "run_times": {"this_property": ["r²SCAN single point with band energies, 16 runs (20 atoms, 240 k-points, spin-polarised): from 53 s (bands at 168 k-points) to 5.6 min (bands at 545 k-points) on 16 vCPUs (Intel Xeon), summing to 28 min.", "BoltzTraP2, band interpolation and Boltzmann transport, 4 runs (20 atoms, 14 bands): from 4 s (63 irreducible k-points) to 8 s (1,163 irreducible k-points) on 4 vCPUs (AMD EPYC), summing to 22 s.", "BoltzTraP2, band interpolation and Boltzmann transport (20 atoms, 14 bands, 3,270 irreducible k-points): 29 s on 32 vCPUs (Intel Xeon).", "Together these used 7.7 vCPU-hours."]}}